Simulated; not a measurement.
{"formula": "MnPdAs", "space_group": "P2_1/m", "property": "Bader charges", "method": {"name": "r²SCAN, with Bader's analysis of the density", "program": "our DFT code", "known_error": "In our tests on over 100 crystals, our DFT code's and VASP's mean charges of an element differed by 0.01 e in the median, and by about 0.3 e at most, in perchlorates, where our DFT code's match a calculation with all the electrons."}, "notes": ["A Bader charge is not an oxidation state: in a salt it's usually smaller, and in an alloy it also counts how the atoms share the space.", "Our own script averages the atoms' charges, and gives any maximum of the density on a bond between two like atoms of a non-metal or metalloid to those atoms.", "Electrons between the atoms, as in an electride, count as an atom's unless the density has a maximum there.", "The remaining notes are on the crystal's structure and ground state.", "r²SCAN can give a metal moments that are too large, or that the real one lacks, and can choose the wrong order.", "r²SCAN's large moments on Mn made several metals' volumes over 5% too large in our tests."], "caution": "The crystal's structure or ground state is in some doubt; see the notes after the results.", "values": {"mean_charges_e": {"Mn": 0.76, "Pd": -0.27, "As": -0.49}, "mean_basin_volumes_Å3": {"Mn": 10.9, "Pd": 17.6, "As": 18.5}}, "structure": {"cell": {"a": 4.045, "b": 3.781, "c": 6.234, "beta": 99.71}, "sites": [["Mn", "2e", 0.2449, 0.25, 0.498], ["Pd", "2e", 0.6936, 0.25, 0.1812], ["As", "2e", 0.7905, 0.25, 0.781]], "relaxed_in": "r²SCAN", "starting_structure": "a calculated one from the Alexandria database"}, "ground_state": {"method": "r²SCAN", "program": "our DFT code", "energy_above_hull_meV_per_atom": 111, "magnetic_order": "antiferromagnetic"}, "notes_on_the_results": {"notes": ["The remaining notes are on the crystal's structure and ground state.", "The crystal's relaxation began in space group P4/nmm with 6 atoms in the primitive cell, and didn't keep that symmetry.", "Another structure of this formula, one from the Materials Project in space group P-62m, lies 80 meV per atom below the crystal.", "Against the structure on which the magnetic orders were first compared, the lowest one's relaxation strains the crystal by up to 10.8% and shifts atoms by up to 0.25 Å."]}, "run_times": {"this_property": ["Our DFT code, r²SCAN single point with Bader charges (24 atoms, 256 k-points, spin-polarised): 86 s on 16 vCPUs (AMD EPYC)."]}}